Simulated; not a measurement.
{"formula": "Rb2TeCl4F2", "space_group": "C2/m", "property": "band gap", "method": {"name": "HSE06, without phonons or spin–orbit coupling, but for the values that name the coupling", "program": "dft", "known_error": "In our tests on 150 semiconductors to which it gave 1 to 4 eV, HSE06 missed the measured gap by 0.3 eV on average, and was up to about 1 eV too narrow in ionic ones."}, "notes": ["HSE06's band edges were sought on its k-mesh, at points where the ground state's bands lie at or near their edges, and where its own levels pointed to a narrower gap. So a place that symmetry doesn't fix is usually taken from those bands, and is only rough.", "The change that spin–orbit coupling makes to the gap is from HSE06 made self-consistent with it.", "In our tests on 16 gaps under 4 eV, HSE06 with the coupling was 0.2 eV narrower than measured on average, and it can be 1 eV narrower in an ionic crystal.", "Coordinates of k are in the reciprocal axes of the conventional cell."], "values": {"band_gap_eV": 3.6, "gap_type": "indirect", "valence_top_at": "near k = (0.05, 0.53, 0.48)", "conduction_bottom_at": "Γ", "least_direct_gap_eV": 3.91, "least_direct_gap_at": "zone-boundary point k = (0.5, 0.5, −0.5)", "band_gap_with_spin_orbit_eV": 3.45, "least_direct_gap_with_spin_orbit_eV": 3.73}, "structure": {"cell": {"a": 11.379, "b": 7.227, "c": 5.659, "beta": 101.15}, "sites": [["Rb", "4i", 0.3316, 0, 0.6816], ["Te", "2a", 0, 0, 0], ["Cl", "8j", 0.1009, 0.2563, 0.796], ["F", "4i", 0.1445, 0, 0.2792]], "relaxed_in": "r²SCAN+rVV10", "starting_structure": "a calculated one from the Alexandria database"}, "ground_state": {"method": "r²SCAN+rVV10", "program": "dft", "energy_above_hull_meV_per_atom": 51, "band_gap_eV": 3.01, "band_gap_with_spin_orbit_eV": 2.86, "magnetic_order": "none"}, "run_times": {"this_property": ["HSE06 single point with band energies, 2 runs (9 atoms): 7 s (3×3×3 k-mesh, bands at 2 k-points) and 13 s (36 k-points, bands at 4 k-points) on 16 vCPUs.", "HSE06+SOC single point with band energies (9 atoms, 3×3×3 k-mesh, bands at 2 k-points): 98 s on 16 vCPUs (Intel Xeon).", "Together these used 31 vCPU-minutes."]}}